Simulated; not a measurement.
{"formula": "FeS2", "space_group": "Pa-3", "property": "a calculation that gave no result", "of": "the gap in a hybrid that is tuned to an exact condition in this crystal", "method": {"name": "an optimally tuned hybrid, starting from the crystal as relaxed in r²SCAN", "program": "Our DFT code; Quantum ESPRESSO 7.5 and the patched development version 8.0dev_s227 for the tuning; Wannier90 4.0.3", "in_general": "It is a PBE-based variant of Wing et al.'s hybrid (arXiv:2012.03278). Exact exchange has a share 1/ε∞ at long range. At short range it is tuned until removing an electron from a valence Wannier function costs its level's depth. Elements beyond Ni bring spin–orbit coupling. On 16 simple solids' measured cells, ours missed measured gaps by 0.13 eV on average, 0.4 at worst, allowing for omitted zero-point motion. Quantum ESPRESSO gives the energies, Wannier90 the function, pydefect the images' term and our DFT code the bands. Our own scripts find the share and the function's level and spread, and take spin–orbit coupling and off-mesh edges from a simpler hybrid."}, "notes": ["Its times may leave out other runs that it had begun."], "structure": {"cell": {"a": 5.403}, "sites": [["Fe", "4a", 0, 0, 0], ["S", "8c", 0.385, 0.385, 0.385]], "relaxed_in": "r²SCAN", "starting_structure": "a measured one from the Crystallography Open Database"}, "notes_on_the_results": {"notes": ["The tuning's runs at two shares of exact exchange don't fit together, so it isn't settled."]}, "run_times": {"this_calculation": ["Quantum ESPRESSO and Wannier90, range-separated hybrid ΔSCF removal energy of a Wannier function, from a neutral and a charged supercell, with its SCF unconverged (reduced cutoffs): 52 min on 16 vCPUs (Intel Xeon).", "Quantum ESPRESSO and Wannier90, range-separated hybrid ΔSCF removal energy of a Wannier function, from a neutral and a charged supercell, 2 runs (96 atoms, 1 k-point, reduced cutoffs): 73 to 96 min each on 16 vCPUs (Intel Xeon).", "pydefect, image-charge correction: 2 s on 4 vCPUs (Intel Xeon)."]}}